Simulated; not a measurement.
{"formula": "YPtGe", "space_group": "P-6m2", "property": "plasma frequency and Fermi velocity", "method": {"name": "r²SCAN", "program": "The DFT code and BoltzTraP2 26.3.1", "known_error": "In our tests on 28 metals, its plasma frequencies missed the measured ones by 13% in the median and were mostly too high, most of all in the magnets Fe and FeSn, at 1.7 and 2.6 times the measured."}, "notes": ["BoltzTraP2 interpolated the bands from 270 irreducible k-points. The sums over the Fermi surface are at 300 K, without spin–orbit coupling. The plasma frequency is Drude's, unscreened. All electrons are taken to have one mean free path λ, which isn't calculated. Correlations that make electrons heavier are left out."], "caution": "The crystal's structure or ground state is in some doubt; see the notes after the results.", "structure": {"cell": {"a": 4.364, "c": 3.615}, "sites": [["Y", "1a", 0, 0, 0], ["Pt", "1d", "1/3", "2/3", 0.5], ["Ge", "1f", "2/3", "1/3", 0.5]], "relaxed_in": "r²SCAN", "starting_structure": "a calculated one from the Materials Project"}, "values": {"plasma_frequency_eV": 4.78, "rms_fermi_velocity_1e5_m_per_s": 5.96, "resistivity_times_mean_free_path_1e-16_ohm_m2": 14.3, "lowest_plasma_frequency_eV": 4.17, "highest_plasma_frequency_eV": 5.81, "resistivity_times_mean_free_path_along_best_axis_1e-16_ohm_m2": 8.47, "resistivity_times_mean_free_path_along_worst_axis_1e-16_ohm_m2": 21.8}, "ground_state": {"method": "r²SCAN", "program": "dft", "energy_above_hull_meV_per_atom": 49, "magnetic_order": "none"}, "notes_on_the_results": {"notes": ["The plasma frequency is 4.17 eV in the ab plane and 5.81 along c, with a root mean square of 4.78. On their own k-mesh, these sums have 0.49 states per eV and atom at the Fermi level.", "The resistivity times λ is 21.8 × 10⁻¹⁶ Ω m² in the ab plane and 8.47 along c, with a harmonic mean of 14.3.", "The remaining notes are on the crystal's structure and ground state.", "The crystal lies 49 meV per atom above another structure of this formula, one built by analogy with a form of SmPtGe, in space group Pmmn.", "Another structure of this formula, one from the Materials Project in space group Pnma, lies 45 meV per atom below the crystal."]}, "run_times": {"this_property": ["r²SCAN single point with band energies, 3 runs (3 atoms, 891 k-points): from 12 s (bands at 112 k-points) to 24 s (bands at 320 k-points) on 4 vCPUs (Intel Xeon), summing to 51 s.", "BoltzTraP2, band interpolation and Boltzmann transport, 2 runs (3 atoms, 4 bands): 6 s (112 irreducible k-points) and 8 s (270 irreducible k-points) on 4 vCPUs (AMD EPYC).", "Together these used 4.3 vCPU-minutes."]}}